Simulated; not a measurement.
{"formula": "CrSbS3", "space_group": "Pnma", "property": "band gap", "method": {"name": "HSE06, without phonons or spin–orbit coupling, but for the values that name the coupling", "program": "dft", "known_error": "In our tests on 44 magnetic insulators of 3d metals, HSE06 missed the measured gap, mostly an edge of absorption, by 0.7 eV on average, and was usually too wide."}, "notes": ["The least direct gap is taken within one spin.", "HSE06 can open a false gap in a magnetic chalcogenide, pnictide or intermetallic compound of V, Cr, Fe, Co or Ni that is really a metal, or make a real gap far too wide: in one of our tests three times the measured one.", "That is with the moments along c, and is only an estimate, since a magnet's band edges may be other states in the two methods.", "Coordinates of k are in the reciprocal axes of the conventional cell.", "The remaining notes are on the crystal's structure and ground state.", "r²SCAN+rVV10 can choose the wrong magnetic order, or give one to a crystal that really has none."], "structure": {"cell": {"a": 8.773, "b": 3.632, "c": 12.758}, "sites": [["Cr", "4c", 0.157, 0.25, 0.0451], ["Sb", "4c", 0.0262, 0.25, 0.6623], ["S", "4c", 0.1719, 0.25, 0.4884], ["S", "4c", 0.2881, 0.25, 0.2122], ["S", "4c", 0.4996, 0.25, 0.606]], "relaxed_in": "r²SCAN+rVV10", "starting_structure": "a calculated one from the Materials Project"}, "values": {"band_gap_eV": 1.63, "gap_type": "indirect", "valence_top_at": "Γ", "conduction_bottom_at": "zone-boundary point k = (0, 0.5, 0.5)", "least_direct_gap_eV": 2.1, "least_direct_gap_at": "Γ", "band_gap_with_spin_orbit_eV": 1.59}, "measured": ["Measured: band gap 0.9 eV (resistivity against temperature)."], "ground_state": {"method": "r²SCAN+rVV10", "program": "dft", "energy_above_hull_meV_per_atom": 0, "band_gap_eV": 1.07, "band_gap_with_spin_orbit_eV": 1.03, "magnetic_order": "ferromagnetic"}, "notes_on_the_results": {"notes": ["Both edges belong to the majority spin.", "The gap with spin–orbit coupling is HSE06's, less the 0.04 eV that the coupling takes from the gap in r²SCAN+rVV10 on this structure."]}, "run_times": {"this_property": ["HSE06 single point with band energies (20 atoms, 24 k-points, bands at 5 k-points, spin-polarised): 8.1 min on 16 vCPUs (AMD EPYC)."]}}